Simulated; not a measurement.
{"material": "SrZrO₃/KNbO₃ on SrZrO₃(001)", "family": "junctions of perovskite oxides", "design": {"substrate": "SrZrO3", "face": "001", "first": "SrZrO3", "second": "KNbO3"}, "junction": "SrZrO₃/KNbO₃ on SrZrO₃(001)", "structure": "perovskite", "substrate": "SrZrO₃", "face": "(001)", "method": {"program": "dft", "version": "0.2.0 for most permittivities and relaxations of superlattices", "settings": "PAW at 520 eV. Each layer is relaxed in r²SCAN as a strained bulk crystal. Its band edges are those of a dielectric-dependent hybrid, which is PBE0 with its share of exact exchange set once to the inverse of the layer's electronic permittivity in r²SCAN. r²SCAN adds the shifts from a finer k-mesh and from spin–orbit coupling. The potentials at the atoms of an r²SCAN superlattice line up the two layers, whose middles are held while the interfaces relax, and the barriers are the mean of its two interfaces'."}, "check_against_measurements": {"summary": "The barrier for holes was compared with five measured junctions (Schafranek et al., 2011; Treske et al., 2015; Baniecki et al., 2017; Kim et al., 2019; Hoffmann et al., 2026), which are too few for a verdict. Two of the five are photoemission values that their authors think 0.3 and 0.4 eV too small, and two more junctions were left out since laboratories disagree. Its mean error was 0.58 eV in a value, more than the measured values' mean size of 0.34 eV, and 0.43 eV in a change between two junctions, which beats predicting no change (0.73 eV) only through one of the five. Two barriers calculated as 1.1 eV were measured as 0.16 and 0.30 eV, and one calculated as −0.54 eV as 0.15 eV. HSE06, which hadn't been chosen beforehand, did better on the same five, with 0.37 eV in a value and 0.16 eV in a change. The barrier for electrons did worse than predicting no change, with a mean error of 1.2 eV on six junctions, whose values were derived from valence offsets and gaps, or from tunnelling fits that their authors call underestimates (Kim et al., 2017 and 2019; Cho et al., 2021). Alloys and the gaps are unchecked.", "properties": {"barrier for holes": {"bar": "missed, with too few cases, an error in a change of 0.43 eV, against a bar of 0.35 and 0.73 for predicting no change, and an error in a value of 0.58 eV, against a bar of 0.17", "least_change_taken_as_resolved": "0.75 eV"}}, "failed": {"barrier for electrons": "an error in a change of 0.83 eV, against a bar of 0.13 and 0.27 for predicting no change"}}, "warnings": "An alloy is one small ordered cell, the interfaces are undoped, and the atoms don't vibrate. Whether a layer could be grown, or would relax its strain, separate or take another structure, is untested. Each bulk layer keeps a centre of inversion, so a ferroelectric is calculated unpolarised. The superlattice's free planes can polarise. In five junctions with a titanate, barring their moves in the plane changed the r²SCAN line-up by up to 0.05 eV. Relaxed in the DFT code's r²SCAN, eleven alloys' lattice constants lay from 0.1% below to 0.8% above the interpolated ones, so an alloy's strains can be out by that much. Two B cations in equal amounts are in rock-salt order, whose gap may be far from a random alloy's. The layers share an AO plane at one interface and a BO₂ plane at the other, and the barriers are the mean of the two. Those planes leave no charge even where the cations' valences differ, so any electron gas is left out.", "definitions": "The barrier for electrons is the second layer's conduction edge less the first's, and that for holes is the first's valence edge less the second's. Of the four methods, the last is the result, and the only one that the check against measurements speaks of. The substrate only sets the lattice in the plane. Strain is positive under tension, against a lattice that in an alloy is interpolated linearly between calculated ones.", "barriers_from_the_first_layer_into_the_second_eV": {"r²SCAN": {"electrons": -2.145, "holes": -0.368}, "HSE06": {"electrons": -2.257, "holes": -0.415}, "dielectric-dependent hybrid": {"electrons": -2.42, "holes": -0.807}, "that hybrid with spin–orbit coupling": {"electrons": -2.446, "holes": -0.808}}, "calculated_alignment": "straddling (type I)", "layers": [{"material": "SrZrO₃", "is_an_ordered_model_of_an_alloy": false, "strains_along_the_cell_vectors_in_the_plane_percent": [0.0, 0.0], "principal_strains_in_the_plane_percent": [0.0, 0.0], "strain_along_the_growth_percent": -0.1, "mean_bonds_A": {"Zr–O": 2.1}, "mean_B_O_B_angles_degrees": {"in the plane": 156.2, "across the plane": 155.5}, "electronic_permittivity_r2scan": 4.25, "share_of_exact_exchange": 0.236, "orbitals_of_the_edges_r2scan": {"valence": {"O 2p": 0.979, "Sr 5s": 0.009}, "conduction": {"O 2p": 0.024, "Zr 4d": 0.976}}, "gap_eV": {"r²SCAN": 4.283, "HSE06": 5.302, "dielectric-dependent hybrid": 5.932, "that hybrid with spin–orbit coupling": 5.925}, "structure_before_relaxing_A": {"symbols": ["O", "O", "O", "O", "O", "O", "O", "O", "O", "O", "O", "O", "Zr", "Zr", "Zr", "Zr", "Sr", "Sr", "Sr", "Sr"], "cell": [[5.812, 0.0, 0.0], [0.0, 5.812, 0.0], [0.0, 0.0, 8.22]], "positions": [[1.3077, 1.5983, -0.205485], [4.2137, 1.3077, 0.205485], [1.5983, 4.5043, -0.205485], [4.5043, 4.2137, 0.205485], [0.290621, 0.0, 2.055], [2.615379, 2.906, 2.055], [1.3077, 1.5983, 4.315485], [4.2137, 1.3077, 3.904515], [1.5983, 4.5043, 4.315485], [4.5043, 4.2137, 3.904515], [-0.290621, 0.0, 6.165], [3.196621, 2.906, 6.165], [0.0, 0.0, 0.0], [2.906, 2.906, 0.0], [0.0, 0.0, 4.11], [2.906, 2.906, 4.11], [2.906, 0.0, 2.055], [0.0, 2.906, 2.055], [2.906, 0.0, 6.165], [0.0, 2.906, 6.165]]}, "structure_after_relaxing_A": {"symbols": ["O", "O", "O", "O", "O", "O", "O", "O", "O", "O", "O", "O", "Zr", "Zr", "Zr", "Zr", "Sr", "Sr", "Sr", "Sr"], "cell": [[5.812, 0.0, 0.0], [0.0, 5.812, 0.0], [0.0, 0.0, 8.211578]], "positions": [[1.249176, 1.657868, 7.889033], [4.155176, 1.248132, 0.322545], [1.656824, 4.563868, 7.889033], [4.562824, 4.154132, 0.322545], [0.433001, 0.10454, 2.052894], [2.472999, 3.01054, 2.052894], [1.249176, 1.657868, 4.428333], [4.155176, 1.248132, 3.783244], [1.656824, 4.563868, 4.428333], [4.562824, 4.154132, 3.783244], [5.378999, -0.10454, 6.158683], [3.339001, 2.80146, 6.158683], [0.0, 0.0, 0.0], [2.906, 2.906, 0.0], [0.0, 0.0, 4.105789], [2.906, 2.906, 4.105789], [2.941757, -0.168638, 2.052894], [-0.035757, 2.737362, 2.052894], [2.870243, 0.168638, 6.158683], [0.035757, 3.074638, 6.158683]]}}, {"material": "KNbO₃", "is_an_ordered_model_of_an_alloy": false, "strains_along_the_cell_vectors_in_the_plane_percent": [2.83, 2.83], "principal_strains_in_the_plane_percent": [2.83, 2.83], "strain_along_the_growth_percent": -0.99, "mean_bonds_A": {"Nb–O": 2.029}, "mean_B_O_B_angles_degrees": {"in the plane": 180.0, "across the plane": 180.0}, "electronic_permittivity_r2scan": 5.91, "share_of_exact_exchange": 0.169, "orbitals_of_the_edges_r2scan": {"valence": {"O 2p": 1.0}, "conduction": {"Nb 4d": 1.0}}, "gap_eV": {"r²SCAN": 1.77, "HSE06": 2.63, "dielectric-dependent hybrid": 2.705, "that hybrid with spin–orbit coupling": 2.672}, "structure_before_relaxing_A": {"symbols": ["O", "O", "O", "O", "O", "O", "O", "O", "O", "O", "O", "O", "Nb", "Nb", "Nb", "Nb", "K", "K", "K", "K"], "cell": [[5.812, 0.0, 0.0], [0.0, 5.812, 0.0], [0.0, 0.0, 7.859255]], "positions": [[1.3077, 1.5983, -0.196509], [4.2137, 1.3077, 0.196509], [1.5983, 4.5043, -0.196509], [4.5043, 4.2137, 0.196509], [0.290559, 0.0, 1.964814], [2.615441, 2.906, 1.964814], [1.3077, 1.5983, 4.126137], [4.2137, 1.3077, 3.733118], [1.5983, 4.5043, 4.126137], [4.5043, 4.2137, 3.733118], [-0.290559, 0.0, 5.894442], [3.196559, 2.906, 5.894442], [0.0, 0.0, 0.0], [2.906, 2.906, 0.0], [0.0, 0.0, 3.929628], [2.906, 2.906, 3.929628], [2.906, 0.0, 1.964814], [0.0, 2.906, 1.964814], [2.906, 0.0, 5.894442], [0.0, 2.906, 5.894442]]}, "structure_after_relaxing_A": {"symbols": ["O", "O", "O", "O", "O", "O", "O", "O", "O", "O", "O", "O", "Nb", "Nb", "Nb", "Nb", "K", "K", "K", "K"], "cell": [[5.812, 0.0, 0.0], [0.0, 5.812, 0.0], [0.0, 0.0, 7.912799]], "positions": [[1.453147, 1.452853, 7.912993], [4.359147, 1.453147, -0.000194], [1.452853, 4.358853, 7.912993], [4.358853, 4.359147, -0.000194], [-9e-06, 0.000115, 1.9782], [2.906009, 2.906115, 1.9782], [1.453147, 1.452853, 3.956206], [4.359147, 1.453147, 3.956593], [1.452853, 4.358853, 3.956206], [4.358853, 4.359147, 3.956593], [5.812009, -0.000115, 5.934599], [2.905991, 2.905885, 5.934599], [0.0, -0.0, 0.0], [2.906, 2.906, 0.0], [0.0, -0.0, 3.956399], [2.906, 2.906, 3.956399], [2.906219, 0.000303, 1.9782], [-0.000219, 2.906303, 1.9782], [2.905781, -0.000303, 5.934599], [0.000219, 2.905697, 5.934599]]}}], "superlattice": {"thicknesses_A": {"KNbO₃": 21.8, "SrZrO₃": 26.7}, "atoms_held": [1, 3, 6, 8, 11, 14, 17, 20, 23, 26, 29, 31, 34, 36, 39, 42, 45, 48, 51, 53, 56, 59, 63, 66, 70, 73, 76, 79, 82, 85, 89, 92, 95, 98, 102, 105, 108, 111, 115, 118], "structure_before_relaxing_A": {"symbols": ["O", "O", "O", "O", "O", "O", "O", "O", "O", "O", "O", "O", "O", "O", "O", "O", "O", "O", "O", "O", "O", "O", "O", "O", "O", "O", "O", "O", "O", "O", "O", "O", "O", "Nb", "Nb", "Nb", "Nb", "Nb", "Nb", "Nb", "Nb", "Nb", "Nb", "Nb", "K", "K", "K", "K", "K", "K", "K", "K", "K", "K", "K", "O", "O", "O", "O", "O", "O", "O", "O", "O", "O", "O", "O", "O", "O", "O", "O", "O", "O", "O", "O", "O", "O", "O", "O", "O", "O", "O", "O", "O", "O", "O", "O", "O", "O", "O", "O", "O", "O", "O", "Zr", "Zr", "Zr", "Zr", "Zr", "Zr", "Zr", "Zr", "Zr", "Zr", "Zr", "Zr", "Zr", "Sr", "Sr", "Sr", "Sr", "Sr", "Sr", "Sr", "Sr", "Sr", "Sr", "Sr", "Sr", "Sr"], "cell": [[5.812, 0.0, 0.0], [0.0, 5.812, 0.0], [0.0, 0.0, 48.447826]], "positions": [[1.453147, 1.452853, 0.000194], [1.453147, 1.452853, 7.912993], [1.453147, 1.452853, 15.825792], [4.359147, 1.453147, 7.912605], [4.359147, 1.453147, 15.825404], [1.452853, 4.358853, 0.000194], [1.452853, 4.358853, 7.912993], [1.452853, 4.358853, 15.825792], [4.358853, 4.359147, 7.912605], [4.358853, 4.359147, 15.825404], [5.811991, 0.000115, 1.9782], [5.811991, 0.000115, 9.890999], [5.811991, 0.000115, 17.803798], [2.906009, 2.906115, 1.9782], [2.906009, 2.906115, 9.890999], [2.906009, 2.906115, 17.803798], [1.453147, 1.452853, 3.956206], [1.453147, 1.452853, 11.869005], [1.453147, 1.452853, 19.781804], [4.359147, 1.453147, 3.956593], [4.359147, 1.453147, 11.869392], [4.359147, 1.453147, 19.782191], [1.452853, 4.358853, 3.956206], [1.452853, 4.358853, 11.869005], [1.452853, 4.358853, 19.781804], [4.358853, 4.359147, 3.956593], [4.358853, 4.359147, 11.869392], [4.358853, 4.359147, 19.782191], [9e-06, 5.811885, 5.934599], [9e-06, 5.811885, 13.847398], [2.905991, 2.905885, 5.934599], [2.905991, 2.905885, 13.847398], [2.905991, 2.905885, 21.760197], [0.0, 0.0, 0.0], [0.0, 0.0, 7.912799], [0.0, 0.0, 15.825598], [2.906, 2.906, 7.912799], [2.906, 2.906, 15.825598], [0.0, 0.0, 3.956399], [0.0, 0.0, 11.869198], [0.0, 0.0, 19.781997], [2.906, 2.906, 3.956399], [2.906, 2.906, 11.869198], [2.906, 2.906, 19.781997], [2.906219, 0.000303, 1.9782], [2.906219, 0.000303, 9.890999], [2.906219, 0.000303, 17.803798], [5.811781, 2.906303, 1.9782], [5.811781, 2.906303, 9.890999], [5.811781, 2.906303, 17.803798], [2.905781, 5.811697, 5.934599], [2.905781, 5.811697, 13.847398], [0.000219, 2.905697, 5.934599], [0.000219, 2.905697, 13.847398], [0.000219, 2.905697, 21.760197], [1.249176, 1.657868, 23.490547], [1.249176, 1.657868, 31.702125], [1.249176, 1.657868, 39.913703], [4.155176, 1.248132, 24.135637], [4.155176, 1.248132, 32.347215], [4.155176, 1.248132, 40.558793], [4.155176, 1.248132, 0.322545], [1.656824, 4.563868, 23.490547], [1.656824, 4.563868, 31.702125], [1.656824, 4.563868, 39.913703], [4.562824, 4.154132, 24.135637], [4.562824, 4.154132, 32.347215], [4.562824, 4.154132, 40.558793], [4.562824, 4.154132, 0.322545], [0.433001, 0.10454, 25.865986], [0.433001, 0.10454, 34.077564], [0.433001, 0.10454, 42.289142], [2.472999, 3.01054, 25.865986], [2.472999, 3.01054, 34.077564], [2.472999, 3.01054, 42.289142], [1.249176, 1.657868, 28.241425], [1.249176, 1.657868, 36.453003], [1.249176, 1.657868, 44.664581], [4.155176, 1.248132, 27.596336], [4.155176, 1.248132, 35.807914], [4.155176, 1.248132, 44.019492], [1.656824, 4.563868, 28.241425], [1.656824, 4.563868, 36.453003], [1.656824, 4.563868, 44.664581], [4.562824, 4.154132, 27.596336], [4.562824, 4.154132, 35.807914], [4.562824, 4.154132, 44.019492], [5.378999, 5.70746, 21.760197], [5.378999, 5.70746, 29.971775], [5.378999, 5.70746, 38.183353], [5.378999, 5.70746, 46.394931], [3.339001, 2.80146, 29.971775], [3.339001, 2.80146, 38.183353], [3.339001, 2.80146, 46.394931], [0.0, 0.0, 23.813092], [0.0, 0.0, 32.02467], [0.0, 0.0, 40.236248], [2.906, 2.906, 23.813092], [2.906, 2.906, 32.02467], [2.906, 2.906, 40.236248], [2.906, 2.906, 0.0], [0.0, 0.0, 27.918881], [0.0, 0.0, 36.130459], [0.0, 0.0, 44.342037], [2.906, 2.906, 27.918881], [2.906, 2.906, 36.130459], [2.906, 2.906, 44.342037], [2.941757, 5.643362, 25.865986], [2.941757, 5.643362, 34.077564], [2.941757, 5.643362, 42.289142], [5.776243, 2.737362, 25.865986], [5.776243, 2.737362, 34.077564], [5.776243, 2.737362, 42.289142], [2.870243, 0.168638, 21.760197], [2.870243, 0.168638, 29.971775], [2.870243, 0.168638, 38.183353], [2.870243, 0.168638, 46.394931], [0.035757, 3.074638, 29.971775], [0.035757, 3.074638, 38.183353], [0.035757, 3.074638, 46.394931]]}, "structure_after_relaxing_A": {"symbols": ["O", "O", "O", "O", "O", "O", "O", "O", "O", "O", "O", "O", "O", "O", "O", "O", "O", "O", "O", "O", "O", "O", "O", "O", "O", "O", "O", "O", "O", "O", "O", "O", "O", "Nb", "Nb", "Nb", "Nb", "Nb", "Nb", "Nb", "Nb", "Nb", "Nb", "Nb", "K", "K", "K", "K", "K", "K", "K", "K", "K", "K", "K", "O", "O", "O", "O", "O", "O", "O", "O", "O", "O", "O", "O", "O", "O", "O", "O", "O", "O", "O", "O", "O", "O", "O", "O", "O", "O", "O", "O", "O", "O", "O", "O", "O", "O", "O", "O", "O", "O", "O", "Zr", "Zr", "Zr", "Zr", "Zr", "Zr", "Zr", "Zr", "Zr", "Zr", "Zr", "Zr", "Zr", "Sr", "Sr", "Sr", "Sr", "Sr", "Sr", "Sr", "Sr", "Sr", "Sr", "Sr", "Sr", "Sr"], "cell": [[5.812, 0.0, 0.0], [0.0, 5.812, 0.0], [0.0, 0.0, 48.447826]], "positions": [[1.405232, 1.411243, -0.269475], [1.453147, 1.452853, 7.912993], [1.416396, 1.414716, 15.818462], [4.359147, 1.453147, 7.912605], [4.325386, 1.491284, 15.840535], [1.41877, 4.403248, -0.282717], [1.452853, 4.358853, 7.912993], [1.417569, 4.396774, 15.813379], [4.358853, 4.359147, 7.912605], [4.325536, 4.322238, 15.836162], [5.901256, -0.027886, 1.952369], [5.811991, 0.000115, 9.890999], [5.790253, -0.010977, 17.806882], [2.830174, 2.84851, 2.042914], [2.906009, 2.906115, 9.890999], [2.802369, 2.912117, 17.785357], [1.413014, 1.426036, 3.993677], [1.453147, 1.452853, 11.869005], [1.458359, 1.391421, 19.855556], [4.408968, 1.419235, 3.938469], [4.359147, 1.453147, 11.869392], [4.330404, 1.483196, 19.700504], [1.482756, 4.347586, 3.994236], [1.452853, 4.358853, 11.869005], [1.453235, 4.419195, 19.870398], [4.324179, 4.340177, 3.940488], [4.358853, 4.359147, 11.869392], [4.306381, 4.360117, 19.738547], [-0.011326, 5.78741, 5.937138], [9e-06, 5.811885, 13.847398], [2.917559, 2.869985, 5.94836], [2.905991, 2.905885, 13.847398], [3.003231, 2.833594, 21.688057], [-0.038799, 0.064735, -0.014364], [0.0, 0.0, 7.912799], [0.205672, -0.001065, 15.824272], [2.906, 2.906, 7.912799], [3.108336, 2.907109, 15.828785], [0.011473, 0.210698, 3.96776], [0.0, 0.0, 11.869198], [0.187938, 0.005259, 19.784299], [2.89814, 3.131998, 3.9591], [2.906, 2.906, 11.869198], [3.116957, 2.916419, 19.766642], [2.903426, 0.093481, 1.99359], [2.906219, 0.000303, 9.890999], [3.011137, 0.004582, 17.76863], [5.797885, 2.994806, 1.995731], [5.811781, 2.906303, 9.890999], [5.927169, 2.907807, 17.795116], [2.912213, 5.876234, 5.966266], [2.905781, 5.811697, 13.847398], [-0.003529, 2.964987, 5.966881], [0.000219, 2.905697, 13.847398], [0.06817, 2.937246, 21.779227], [1.296174, 1.633518, 23.708371], [1.249176, 1.657868, 31.702125], [1.248352, 1.657587, 39.920788], [4.18401, 1.256337, 24.00563], [4.155176, 1.248132, 32.347215], [4.152468, 1.245402, 40.558864], [4.416333, 1.423808, 0.00873], [1.753893, 4.636745, 23.557241], [1.656824, 4.563868, 31.702125], [1.657055, 4.564945, 39.916459], [4.562777, 4.182948, 24.088347], [4.562824, 4.154132, 32.347215], [4.565862, 4.151148, 40.557919], [4.389134, 4.407708, -0.011798], [0.386863, 0.050218, 25.869393], [0.433001, 0.10454, 34.077564], [0.414047, 0.095997, 42.292115], [2.521672, 3.0391, 25.869389], [2.472999, 3.01054, 34.077564], [2.488752, 3.013685, 42.285408], [1.250896, 1.660435, 28.215324], [1.249176, 1.657868, 36.453003], [1.182439, 1.719506, 44.605239], [4.152365, 1.240425, 27.58952], [4.155176, 1.248132, 35.807914], [4.121442, 1.215152, 44.071917], [1.664352, 4.565282, 28.248121], [1.656824, 4.563868, 36.453003], [1.710395, 4.620707, 44.62123], [4.587321, 4.133597, 27.628426], [4.562824, 4.154132, 35.807914], [4.592382, 4.125897, 44.0967], [5.568515, 5.817605, 21.676194], [5.379788, 5.715723, 29.975319], [5.378999, 5.70746, 38.183353], [5.520783, 5.770676, 46.421706], [3.339665, 2.792509, 29.975225], [3.339001, 2.80146, 38.183353], [3.218128, 2.806693, 46.388202], [0.062759, -0.027008, 23.82718], [0.0, 0.0, 32.02467], [-0.004055, 0.000768, 40.232213], [2.896693, 2.902273, 23.836236], [2.906, 2.906, 32.02467], [2.908704, 2.907461, 40.231766], [2.893944, 2.980162, -0.020726], [-0.001313, -0.002267, 27.924962], [0.0, 0.0, 36.130459], [0.019411, -0.005653, 44.337909], [2.919372, 2.9145, 27.924923], [2.906, 2.906, 36.130459], [2.881675, 2.895236, 44.33585], [2.947667, 5.6712, 25.814068], [2.941757, 5.643362, 34.077564], [2.935932, 5.642769, 42.298826], [5.795137, 2.741309, 25.843853], [5.776243, 2.737362, 34.077564], [5.778167, 2.738784, 42.304153], [3.012204, 0.087906, 21.776564], [2.871929, 0.171223, 29.968175], [2.870243, 0.168638, 38.183353], [2.913945, 0.106524, 46.444076], [0.039655, 3.072948, 29.961388], [0.035757, 3.074638, 38.183353], [-0.030309, 3.012752, 46.440892]]}}, "run_times": ["r²SCAN relaxation of a strained layer in the DFT code, 4 runs (20 atoms): 36 to 67 s each on 16 vCPUs (AMD EPYC, Intel Xeon).", "r²SCAN bands and permittivity of a strained layer in the DFT code, 2 runs (20 atoms): 98 to 103 s each on 16 vCPUs (AMD EPYC, Intel Xeon).", "r²SCAN, HSE06, dielectric-dependent hybrid and spin–orbit levels of a strained layer in the DFT code, 2 runs (20 atoms): 192 to 235 s each on 16 vCPUs (Intel Xeon).", "r²SCAN relaxation of the superlattice (120 atoms): 210 s on 16 vCPUs (Intel Xeon)."]}